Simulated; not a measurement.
{"formula": "Cs3Sn2Cl7", "space_group": "I4/mmm", "property": "band gap", "method": {"name": "HSE06, without phonons or spin–orbit coupling, but for the values that name the coupling", "program": "dft", "known_error": "In our tests on 31 oxides and halides of Zn, Cd, Ga, In, Ge, Sn or Sb, HSE06's gap was nearly always narrower than the measured one, by 0.55 eV on average."}, "notes": ["The change that spin–orbit coupling makes to the gap is from HSE06 made self-consistent with it.", "If this is a halide perovskite, its gap with the coupling is far too narrow: in our tests by 0.5 eV with germanium, and in static cubic cells by 1.1 to 2.1 with tin and 1.5 with lead.", "Coordinates of k are in the reciprocal axes of the conventional cell."], "structure": {"cell": {"a": 5.513, "c": 28.03}, "sites": [["Cs", "2a", 0, 0, 0], ["Cs", "4e", 0, 0, 0.1806], ["Sn", "4e", 0, 0, 0.4], ["Cl", "2b", 0, 0, 0.5], ["Cl", "4e", 0, 0, 0.3014], ["Cl", "8g", 0, 0.5, 0.0959]], "relaxed_in": "r²SCAN+rVV10", "starting_structure": "a calculated one from the Alexandria database"}, "values": {"band_gap_eV": 1.74, "gap_type": "direct", "valence_top_at": "zone-boundary point k = (0.5, 0.5, 0)", "conduction_bottom_at": "zone-boundary point k = (0.5, 0.5, 0)", "least_direct_gap_eV": 1.74, "band_gap_with_spin_orbit_eV": 1.52, "least_direct_gap_with_spin_orbit_eV": 1.52}, "ground_state": {"method": "r²SCAN+rVV10", "program": "dft", "energy_above_hull_meV_per_atom": 26, "band_gap_eV": 1.36, "band_gap_with_spin_orbit_eV": 1.15, "magnetic_order": "none"}, "run_times": {"this_property": ["HSE06 single point with band energies, 2 runs (12 atoms): 11 s (9 k-points, bands at 1 k-point) and 16 s (49 k-points, bands at 2 k-points) on 16 vCPUs.", "HSE06+SOC single point with band energies (12 atoms, 9 k-points, bands at 1 k-point): 39 s on 16 vCPUs (Intel Xeon).", "Together these used 18 vCPU-minutes."]}}